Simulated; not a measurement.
{"reaction": "[ZnFCl]2 → 2 ZnFCl", "what": "Splitting the dimer of chlorofluorozinc, in the gas", "about": "Each species is calculated as one uncharged molecule in vacuum, in its lowest form found, whatever its form in a real solid, liquid or vapour. Molecules are chosen to fill series, and some have never been made.", "series": ["Splitting the dimer of ZnClZ, in the gas", "Splitting the dimer of ZnFZ, in the gas"], "method": {"program": "The DFT code, in Gaussian basis sets, with all electrons and scalar relativity (X2C).", "structures": "Shapes, conformers and spins were searched with the learned potential OrbMol-v2. The lowest few of each spin were then relaxed in PBE0-D3(BJ), which also gave the harmonic vibrations. That used x2c-TZVPPall on C and H, and the energies' basis on other atoms.", "energies": "Single points on those structures, each with a search for lower electronic states, in x2c-TZVPPall (quadruple zeta from K on) with added diffuse functions, and with no counterpoise correction. Open shells are unrestricted, and so is a singlet where that lowers it. Each species has the spin that is lowest in ωB97M-V, which is the main method. ωB97M(2) is a double hybrid.", "CCSD(T)": "On restricted Hartree–Fock orbitals, in x2c-TZVPPall, plus MP2's change on going to x2c-QZVPPall with added diffuse functions. Hf to Hg instead have cc-pwCVTZ-PP and cc-pwCVQZ-PP, with core potentials. The valence is correlated, with any shells just under it, and the rest is frozen. It isn't extrapolated to a complete basis.", "thermal_terms": "An ideal gas at 1 bar, of rigid rotors with PBE0-D3(BJ)'s unscaled harmonic vibrations. The entropy of modes under about 100 cm⁻¹ is damped by Grimme's formula. Only one conformer counts, so entropies and free energies of floppy molecules are rough. All the methods share these terms, and the spin–orbit shift.", "charges_and_bond_orders": "Intrinsic charges and spin populations come from the DFT code's own form of intrinsic atomic orbitals, and bond orders are Wiberg–Mayer indices in similar orbitals.", "spin_orbit_coupling": "Only degenerate radicals' first-order lowering is counted, from their PBE0 orbitals, or for a free atom from the DFT code's built-in PBE atom."}, "check_against_measurements": "This reaction counts as unchecked, as the check had too few cases like it. On 20 measured enthalpies of splitting dimers (halides of Li, Na, K, Al, Ga, In, Sn and Fe, and Al2Me6), ωB97M-V is off by a mean of 5 kJ/mol (3.1%), and passes the marks that were set beforehand.", "check_of_the_search": "Of 139 random reactions that were searched again, with 2.5 times the effort and other random starts, 0 of 263 species and 2 of 32 saddles came out over 4 kJ/mol lower. The largest fall in a barrier was 41 kJ/mol (13%). The reaction enthalpies moved by a mean of 0.1 kJ/mol (0.04%). That leaves out 1 whose repeat hadn't ended.", "products_less_reactants": {"enthalpy_at_298_K_kJ_per_mol": {"ωB97M-V": 133.1, "PBE0-D3(BJ)": 127.0, "r²SCAN-D4": 134.9, "ωB97M(2)": 132.1, "CCSD(T)": 145.3}, "agreement": "The 5 values agree on its sign. They span 18 kJ/mol, or 14% of ωB97M-V's.", "its_parts_kJ_per_mol": {"ωB97M-V electronic energy": 134.9, "spin–orbit shift": 0.0, "PBE0-D3(BJ) zero-point energy": -2.3, "heating to 298 K": 0.4}, "PBE0-D3(BJ)_entropy_at_298_K_J_per_mol_K": 149, "ωB97M-V_Gibbs_energy_at_1_bar_kJ_per_mol": {"298 K": 89, "500 K": 56, "700 K": 24}, "D3(BJ)_dispersion's_part_of_PBE0's_value_kJ_per_mol": 6.4}, "ceilings_on_the_rate": {"method": "A rough ceiling, as no path was searched: the equilibrium constant, times the rate at which the two products would rejoin if every collision of hard spheres 5 Å across did so, and at most kT/h. A barrier to rejoining, a change of spin or the need to line up makes the real rate lower, perhaps by powers of ten. It's the forward rate alone, in the high-pressure limit, so a small molecule at a reactor's pressure can be far slower, and a surface far faster. The rates aren't checked against measurements, and an error of 10 kJ/mol changes one 8-fold at 300 °C. The methods share their entropies, whose error can be tenfold too, and isn't in the spread.", "200 °C": {"log10_of_the_rate_per_s": {"ωB97M-V": 2.7, "PBE0-D3(BJ)": 3.4, "r²SCAN-D4": 2.5, "ωB97M(2)": 2.8, "CCSD(T)": 1.3}, "spread_across_methods_in_powers_of_ten": 2.0, "in_ωB97M-V": {"set_by": "the products' parting", "ΔH_kJ_per_mol": 132, "log10_of_the_prefactor_of_exp(−ΔH/RT)_per_s": 17.2}}, "300 °C": {"log10_of_the_rate_per_s": {"ωB97M-V": 5.3, "PBE0-D3(BJ)": 5.8, "r²SCAN-D4": 5.1, "ωB97M(2)": 5.4, "CCSD(T)": 4.2}, "spread_across_methods_in_powers_of_ten": 1.7, "in_ωB97M-V": {"set_by": "the products' parting", "ΔH_kJ_per_mol": 131, "log10_of_the_prefactor_of_exp(−ΔH/RT)_per_s": 17.2}}, "400 °C": {"log10_of_the_rate_per_s": {"ωB97M-V": 7.1, "PBE0-D3(BJ)": 7.6, "r²SCAN-D4": 7.0, "ωB97M(2)": 7.2, "CCSD(T)": 6.2}, "spread_across_methods_in_powers_of_ten": 1.4, "in_ωB97M-V": {"set_by": "the products' parting", "ΔH_kJ_per_mol": 130, "log10_of_the_prefactor_of_exp(−ΔH/RT)_per_s": 17.2}}}, "species": [{"species": "[ZnFCl]2", "name": "chlorofluorozinc dimer", "formula": "Cl2F2Zn2", "spin": "singlet", "starts_relaxed": {"by the learned potential": 48, "by DFT, until clearly higher": 4}, "in_PBE0-D3(BJ)": {"bonds_to_the_centre": [{"ligand": "F", "count": 2, "binds": "bridging", "distances_Å": {"Zn–F": [1.92, 1.921]}, "sum_of_those_bonds'_orders": 0.35, "ligand's_intrinsic_charge_e": -0.8}, {"ligand": "Cl", "count": 2, "distances_Å": {"Zn–Cl": 2.076}, "bond_order": 0.55, "relaxed_force_constant_N_per_m": 263, "ligand's_intrinsic_charge_e": -0.66}], "angles_degrees": {"Cl–Zn–F": [139], "F–Zn–F": [81]}, "distance_between_the_centres_Å": 2.918, "bond_order_between_the_centres": 0.0, "centre's_charge_e": {"intrinsic": 1.47, "Bader": 1.3}, "dipole_moment_D": 0.01, "highest_filled_level_eV": -9.07, "orbital_gap_eV": 6.81, "zero_point_energy_kJ_per_mol": 19.3, "entropy_at_298_K_J_per_mol_K": 390, "strongest_harmonic_infrared_bands_[cm⁻¹,km/mol]": [[187, 35], [394, 87], [507, 319]], "atoms_Å": "Zn 0.000 0.000 0.000; F 1.109 1.075 1.141; Cl -1.821 -0.996 0.054; Zn 2.563 1.394 -0.072; F 1.451 0.323 -1.215; Cl 4.389 2.380 -0.124"}}, {"species": "ZnFCl", "name": "chlorofluorozinc", "formula": "ClFZn", "spin": "singlet", "starts_relaxed": {"by the learned potential": 8, "by DFT, until clearly higher": 3}, "in_PBE0-D3(BJ)": {"bonds_to_the_centre": [{"ligand": "F", "count": 1, "distances_Å": {"Zn–F": 1.726}, "bond_order": 0.37, "relaxed_force_constant_N_per_m": 421, "ligand's_intrinsic_charge_e": -0.78}, {"ligand": "Cl", "count": 1, "distances_Å": {"Zn–Cl": 2.055}, "bond_order": 0.56, "relaxed_force_constant_N_per_m": 282, "ligand's_intrinsic_charge_e": -0.65}], "angles_degrees": {"Cl–Zn–F": [180]}, "centre's_charge_e": {"intrinsic": 1.44, "Bader": 1.24}, "dipole_moment_D": 0.6, "highest_filled_level_eV": -9.45, "orbital_gap_eV": 7.65, "zero_point_energy_kJ_per_mol": 8.5, "entropy_at_298_K_J_per_mol_K": 269, "strongest_harmonic_infrared_bands_[cm⁻¹,km/mol]": [[140, 49], [426, 7], [716, 95]], "atoms_Å": "Zn 0.000 0.000 0.000; F -1.398 0.462 0.900; Cl 1.665 -0.550 -1.072"}}], "notes_on_the_results": {"remarks": ["The dimer is bridged by 2 F."]}, "run_times": ["search over shapes, conformers and spins, with the learned potential OrbMol-v2, 2 runs (3 to 6 atoms): 9 to 36 s each on 4 vCPUs (AMD EPYC).", "PBE0-D3(BJ) relaxations and vibrations, in the DFT code, 2 runs (3 to 6 atoms): 40 to 448 s each on 4 vCPUs (AMD EPYC).", "single points in four functionals, with PBE0's charges and bond orders, in the DFT code, 2 runs (3 to 6 atoms): 15 to 69 s each on 4 vCPUs (AMD EPYC).", "CCSD(T) in a triple-zeta basis, and MP2 in a quadruple-zeta one, in the DFT code (6 atoms): 105 s on 16 vCPUs (AMD EPYC).", "CCSD(T) in a triple-zeta basis, and MP2 in a quadruple-zeta one, in the DFT code (3 atoms): 9 s on 4 vCPUs (AMD EPYC)."]}